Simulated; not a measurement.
{"material": "amorphous SiO₂/largely crystalline HfO₂ with an oxide layer of 75% Zr and 25% Nb", "family": "dipole layers between amorphous silica and largely crystalline hafnia", "design": {"dopant": "Nb", "codopant": "Zr", "share": 75}, "added_cations_1e14_per_cm2": {"Nb": 1.81, "Zr": 5.44}, "method": "Learned potentials made this structure. NEP89 quenched the two films, and PET-MAD relaxed them, and then, with every mass set to 25 u, melted the middle of the stack at 5000 K, held it at 3200 K for 4.5 ps, cooled it to 1400 K in 9 ps and then to 100 K, and relaxed it. r²SCAN at 500 eV (PAW, Γ point, dipole correction) then relaxed it for up to 12 steps, towards 0.12 eV/Å. Atoms tagged 0 stayed where the potentials put them, and those tagged 2 moved as one body. The undoped stacks' and crystalline oxides' values were calculated beforehand in the DFT code, with the same PAW files. A threshold shift is the vacuum step of a blank, which is the same stack with a layer of HfO₂, less this stack's.", "check_against_measurements": "This method missed its check: for six elements, differences between mean shifts were 0.32 V off, where 0.25 was allowed and predicting no change gives 0.44. That supports a large change's direction, and not its size. The other quantities are unchecked. No measured shift was compared for Nb. No measured shift was compared for Zr.", "limits": "There is no silicon channel, gate metal or fixed charge, and the layer was put at the interface by hand. The potentials have no explicit long-range electrostatics. PET-MAD's energies favour large dipoles more than r²SCAN's do, so it probably exaggerates differences between layers. The slab's free faces can set its gap. The melt's height is fixed by an assumed volume for each oxide, which the added thickness mostly repeats.", "note": "This is one small glass. Its step scatters from glass to glass by 0.6 to 1.2 V, depending on the layer, so only the mean of many is a prediction. A state's shares are as the DFT code divides it among the atoms, and another division would give other shares.", "zero_of_the_shifts": "The blank only adds HfO₂ to HfO₂, which should shift nothing, yet its vacuum step lies 0.26 ± 0.05 V from that of the stack with no layer, for an unknown cause. So the zero of these shifts is unsure by about that much, and those from the blank were mostly more negative than the measured ones. This layer's mean shift is negative from the blank and positive from the stack with no layer, so the calculation doesn't show which way it moves a threshold.", "threshold_shift_of_all_cells_V": {"mean": -0.087, "standard_error": 0.065, "cells": 128, "mean_from_the_stack_with_no_layer": 0.178}, "r2SCAN": {"vacuum_step_hafnia_less_silica_eV": -0.771, "slab_gap_eV": 3.305, "highest_filled_state_shares": {"O": 0.94, "Si": 0.0, "Hf": 0.05, "Zr": 0.02, "Nb": 0.0}, "lowest_empty_state_shares": {"O": 0.31, "Si": 0.02, "Hf": 0.02, "Zr": 0.04, "Nb": 0.61}, "threshold_shift_V": -1.124, "largest_force_left_eV_per_angstrom": 1.728, "dopants": {"Nb": {"effective_coordination_number": 4.95, "oxygen_bond_angstrom": 1.937, "share_of_its_oxygens_on_Si": 0.6, "share_of_its_oxygens_on_Hf": 0.1}, "Zr": {"effective_coordination_number": 5.33, "oxygen_bond_angstrom": 2.092, "share_of_its_oxygens_on_Si": 0.19, "share_of_its_oxygens_on_Hf": 0.7}}, "Si_O_Si_bridges": 41, "oxygens_on_one_Si": 14, "O_O_bonds": 0}, "structure_from_the_learned_potentials": {"cell_angstrom": [10.5, 10.5, 29.0], "elements": "O O O O Si Si O Si Si Si Si O O Si O O O O Si O O O Si O O O Si Si O Si Si Si Si O O O O Si O O O Si O Si O O O O Si O O O O O O Si Si O Si O O O O O Si O O O O Si O O Hf O O O O O O O O O O O O O O Hf O Hf O Hf O O Hf O O O O O Hf Hf O Hf O O O O O Hf O Hf Hf Hf O Hf O Hf O Hf O O O O O O Hf Hf Hf O Hf O O O Hf Hf Hf O O O O Hf Hf O O O Zr O O Nb Zr O O O O O O Zr O O O Zr O O Zr O Nb Zr O", "tags": "1110011010111111010010010010010001010111011110111000001101001110101001011121111211222112221122121211212122222221122212121212111222121121211211121111111111111111111111111", "positions_angstrom": [[1.687, 4.701, 10.984], [3.035, 3.552, 12.786], [1.454, 5.578, 13.497], [1.158, 9.436, 7.112], [10.282, 9.322, 7.918], [9.292, 8.185, 13.267], [3.911, 9.538, 18.186], [3.871, 9.848, 6.426], [9.189, 3.497, 13.135], [7.702, 5.45, 6.378], [3.696, 0.27, 9.313], [1.136, 0.716, 18.19], [7.994, 7.457, 13.936], [4.595, 6.847, 16.478], [4.613, 7.031, 11.038], [5.723, 3.72, 11.646], [6.388, 6.367, 6.178], [3.225, 7.543, 13.333], [8.786, 3.986, 8.771], [4.925, 8.612, 6.256], [10.258, 4.436, 9.195], [4.45, 1.598, 8.748], [5.206, 7.167, 6.939], [0.382, 0.516, 12.045], [5.641, 7.363, 8.504], [8.546, 9.056, 5.338], [4.579, 10.341, 12.093], [4.771, 2.083, 7.234], [7.656, 3.997, 5.643], [1.094, 5.235, 9.609], [1.164, 9.407, 5.5], [3.706, 4.853, 7.834], [9.131, 0.048, 5.741], [4.743, 5.03, 9.095], [3.899, 6.18, 6.899], [7.914, 3.499, 10.034], [9.299, 10.493, 7.371], [7.08, 4.371, 11.12], [5.663, 6.469, 13.501], [0.249, 3.456, 12.716], [9.624, 7.906, 7.458], [0.274, 8.101, 10.591], [4.092, 2.279, 14.853], [9.724, 0.649, 13.194], [1.548, 8.78, 11.311], [0.422, 7.996, 5.092], [2.264, 0.548, 10.071], [6.818, 5.849, 10.486], [5.439, 6.347, 9.785], [3.931, 3.467, 7.003], [6.352, 2.299, 7.102], [4.395, 0.877, 6.191], [0.125, 0.099, 5.035], [2.744, 9.601, 5.241], [8.789, 9.774, 13.223], [1.763, 10.379, 11.492], [9.46, 7.758, 5.822], [9.673, 7.761, 11.744], [7.792, 2.586, 6.449], [8.871, 6.288, 5.602], [4.642, 10.123, 10.476], [8.746, 1.939, 12.937], [0.701, 6.792, 9.776], [8.246, 1.367, 5.459], [4.682, 7.409, 12.635], [8.867, 2.793, 7.66], [3.013, 10.497, 12.521], [2.251, 5.004, 8.533], [7.91, 5.144, 7.983], [1.62, 4.322, 12.537], [3.472, 9.816, 8.014], [10.302, 9.248, 9.527], [10.206, 1.018, 16.561], [8.847, 7.654, 18.313], [1.553, 9.477, 23.963], [0.889, 2.695, 16.528], [8.624, 4.283, 18.277], [6.122, 3.832, 14.255], [6.271, 7.728, 18.551], [6.795, 5.979, 23.965], [0.547, 2.498, 19.889], [6.064, 5.182, 19.363], [1.867, 7.726, 22.146], [9.61, 9.482, 23.913], [9.607, 5.986, 23.92], [8.59, 9.438, 20.287], [3.402, 6.113, 20.292], [5.648, 0.729, 23.534], [4.398, 4.236, 21.953], [8.24, 5.982, 22.443], [0.927, 7.475, 18.194], [4.548, 8.058, 19.71], [4.397, 0.729, 21.948], [7.123, 4.231, 22.15], [7.385, 6.054, 18.219], [7.122, 0.73, 22.149], [5.979, 5.937, 16.475], [4.353, 5.989, 23.911], [8.559, 5.993, 20.253], [8.886, 0.616, 18.355], [5.651, 4.23, 23.537], [4.54, 0.643, 19.617], [7.121, 7.731, 22.152], [4.653, 3.994, 19.891], [1.87, 0.729, 22.146], [9.65, 0.73, 21.959], [9.609, 2.48, 23.914], [6.796, 9.481, 23.965], [1.868, 4.233, 22.14], [2.985, 9.478, 22.429], [4.354, 9.482, 23.902], [10.149, 0.626, 19.933], [9.86, 7.693, 16.419], [0.405, 0.728, 23.54], [9.649, 4.233, 21.96], [5.647, 7.73, 23.538], [0.582, 6.019, 16.012], [0.406, 4.229, 23.541], [2.137, 8.372, 15.987], [0.403, 7.728, 23.544], [8.794, 2.433, 16.652], [1.552, 5.975, 23.964], [0.639, 9.384, 19.828], [1.552, 2.482, 23.957], [5.812, 2.36, 19.784], [3.705, 1.562, 17.837], [7.512, 2.326, 18.432], [2.988, 5.98, 22.432], [8.238, 9.481, 22.442], [4.355, 2.481, 23.902], [9.871, 4.267, 19.928], [6.796, 2.48, 23.961], [7.926, 8.922, 16.387], [3.223, 9.495, 20.384], [8.24, 2.48, 22.44], [10.054, 7.652, 19.942], [2.987, 2.482, 22.427], [3.221, 2.346, 20.26], [8.536, 2.534, 20.27], [9.65, 7.727, 21.959], [0.673, 5.948, 20.247], [2.124, 5.888, 18.739], [7.405, 9.423, 18.587], [4.397, 7.729, 21.95], [6.196, 0.406, 15.184], [5.087, 8.232, 15.789], [1.915, 9.295, 17.924], [3.301, 4.248, 18.372], [0.703, 4.455, 18.268], [2.023, 6.97, 14.748], [6.627, 9.084, 14.893], [5.297, 9.004, 12.779], [5.869, 9.619, 20.059], [8.998, 4.195, 14.595], [10.49, 7.972, 14.342], [3.464, 6.049, 15.592], [3.783, 7.002, 17.927], [5.175, 1.664, 16.407], [10.389, 0.791, 14.629], [0.038, 9.512, 16.809], [8.472, 5.963, 16.334], [7.098, 5.509, 14.642], [6.203, 3.123, 17.14], [5.298, 1.197, 12.564], [1.993, 2.629, 18.369], [8.152, 4.537, 12.37], [4.785, 2.928, 13.235], [9.899, 4.243, 16.506], [6.318, 0.591, 18.014]]}, "structure_after_r2SCAN": {"cell_angstrom": [10.5, 10.5, 29.0], "elements": "O O O O Si Si O Si Si Si Si O O Si O O O O Si O O O Si O O O Si Si O Si Si Si Si O O O O Si O O O Si O Si O O O O Si O O O O O O Si Si O Si O O O O O Si O O O O Si O O Hf O O O O O O O O O O O O O O Hf O Hf O Hf O O Hf O O O O O Hf Hf O Hf O O O O O Hf O Hf Hf Hf O Hf O Hf O Hf O O O O O O Hf Hf Hf O Hf O O O Hf Hf Hf O O O O Hf Hf O O O Zr O O Nb Zr O O O O O O Zr O O O Zr O O Zr O Nb Zr O", "tags": "1110011010111111010010010010010001010111011110111000001101001110101001011121111211222112221122121211212122222221122212121212111222121121211211121111111111111111111111111", "positions_angstrom": [[1.722, 5.014, 11.046], [3.133, 3.448, 12.6], [1.708, 5.403, 13.707], [1.158, 9.436, 7.112], [10.282, 9.322, 7.918], [9.528, 8.24, 13.138], [4.43, 9.661, 18.041], [3.871, 9.848, 6.426], [9.367, 3.524, 13.059], [7.702, 5.45, 6.378], [3.747, 0.25, 9.302], [1.704, 0.797, 17.906], [8.404, 7.504, 14.104], [4.972, 6.889, 16.359], [4.767, 7.006, 11.015], [5.851, 3.804, 11.745], [6.388, 6.367, 6.178], [3.466, 7.398, 13.237], [8.786, 3.986, 8.771], [4.925, 8.612, 6.256], [10.258, 4.447, 9.245], [4.45, 1.598, 8.748], [5.206, 7.167, 6.939], [0.491, 0.498, 11.967], [5.641, 7.363, 8.504], [8.546, 9.056, 5.338], [4.681, 10.278, 12.032], [4.771, 2.083, 7.234], [7.656, 3.997, 5.643], [1.096, 5.293, 9.599], [1.164, 9.407, 5.5], [3.706, 4.853, 7.834], [9.131, 0.048, 5.741], [4.777, 5.011, 9.074], [3.899, 6.18, 6.899], [7.929, 3.458, 10.026], [9.299, 10.493, 7.371], [7.192, 4.396, 11.127], [6.019, 6.466, 13.415], [0.396, 3.47, 12.559], [9.624, 7.906, 7.458], [0.326, 8.111, 10.486], [4.239, 2.255, 14.824], [9.849, 0.677, 13.106], [1.612, 8.729, 11.238], [0.422, 7.996, 5.092], [2.345, 0.536, 10.083], [6.928, 5.831, 10.412], [5.521, 6.311, 9.749], [3.931, 3.467, 7.003], [6.352, 2.299, 7.102], [4.395, 0.877, 6.191], [0.125, 0.099, 5.035], [2.744, 9.601, 5.241], [8.902, 9.8, 13.118], [1.863, 10.318, 11.47], [9.46, 7.758, 5.822], [9.712, 7.729, 11.616], [7.792, 2.586, 6.449], [8.871, 6.288, 5.602], [4.722, 10.069, 10.418], [8.887, 1.974, 12.86], [0.698, 6.859, 9.572], [8.246, 1.367, 5.459], [4.937, 7.35, 12.599], [8.867, 2.793, 7.66], [3.121, 10.368, 12.501], [2.251, 5.004, 8.533], [7.91, 5.144, 7.983], [1.771, 4.354, 12.515], [3.472, 9.816, 8.014], [10.318, 9.313, 9.519], [10.669, 1.058, 16.447], [9.481, 7.761, 18.107], [2.218, 9.557, 23.826], [1.333, 2.786, 16.315], [9.252, 4.35, 18.18], [6.27, 3.679, 14.371], [6.881, 7.802, 18.475], [7.461, 6.059, 23.829], [1.187, 2.602, 19.654], [6.68, 5.231, 19.329], [2.533, 7.807, 22.01], [10.276, 9.562, 23.777], [10.273, 6.066, 23.784], [9.193, 9.501, 20.136], [4.058, 6.144, 20.186], [6.314, 0.809, 23.398], [5.063, 4.316, 21.816], [8.905, 6.062, 22.307], [1.774, 7.649, 18.339], [5.132, 8.165, 19.58], [5.063, 0.809, 21.811], [7.789, 4.311, 22.014], [8.004, 6.127, 18.256], [7.788, 0.81, 22.013], [6.305, 5.963, 16.346], [5.019, 6.069, 23.774], [9.177, 6.108, 20.069], [9.448, 0.693, 18.223], [6.317, 4.311, 23.401], [5.084, 0.756, 19.424], [7.787, 7.811, 22.016], [5.226, 4.057, 19.756], [2.536, 0.809, 22.009], [10.315, 0.81, 21.823], [10.275, 2.56, 23.778], [7.462, 9.561, 23.829], [2.534, 4.313, 22.004], [3.651, 9.558, 22.293], [5.02, 9.562, 23.766], [10.741, 0.755, 19.798], [9.801, 7.916, 15.972], [1.071, 0.809, 23.404], [10.314, 4.313, 21.824], [6.313, 7.81, 23.402], [0.793, 6.379, 15.972], [1.071, 4.31, 23.405], [2.693, 8.529, 15.758], [1.068, 7.808, 23.408], [9.296, 2.509, 16.534], [2.217, 6.055, 23.828], [1.237, 9.576, 19.731], [2.218, 2.562, 23.82], [6.41, 2.429, 19.669], [4.334, 1.739, 17.617], [8.07, 2.434, 18.348], [3.654, 6.06, 22.296], [8.903, 9.561, 22.305], [5.02, 2.561, 23.765], [10.535, 4.353, 19.784], [7.462, 2.56, 23.825], [8.152, 9.118, 16.273], [3.893, 9.606, 20.278], [8.905, 2.56, 22.304], [10.707, 7.808, 19.767], [3.652, 2.562, 22.291], [3.824, 2.407, 20.095], [9.184, 2.6, 20.144], [10.316, 7.807, 21.823], [1.266, 5.995, 20.151], [2.73, 5.964, 18.684], [7.943, 9.559, 18.454], [5.063, 7.809, 21.813], [6.526, 0.546, 14.966], [5.421, 8.258, 15.61], [2.469, 9.375, 17.645], [3.895, 4.321, 18.222], [1.305, 4.59, 18.04], [2.316, 7.008, 14.75], [6.869, 9.205, 14.714], [5.485, 8.985, 12.714], [6.462, 9.768, 19.86], [9.265, 4.221, 14.521], [10.871, 8.182, 14.049], [3.741, 6.074, 15.616], [4.357, 7.104, 17.857], [5.781, 1.996, 16.191], [10.556, 0.797, 14.514], [0.433, 9.461, 16.63], [8.755, 5.963, 16.259], [7.324, 5.391, 14.666], [6.816, 3.381, 17.106], [5.353, 1.178, 12.449], [2.562, 2.734, 18.078], [8.31, 4.564, 12.329], [4.854, 2.873, 13.193], [10.364, 4.34, 16.386], [6.888, 0.762, 17.777]]}, "run_times": ["melt and quench of 2 cells with the learned potential PET-MAD, 64 runs (169 atoms): 2,537 to 5,374 s each on 4 vCPUs (AMD EPYC, Intel Xeon).", "r²SCAN relaxation, 128 runs (169 atoms): 93 to 1,081 s each on 16 vCPUs (AMD EPYC, Intel Xeon).", "HSE06 single point, 4 runs (169 atoms): 486 to 819 s each on 16 vCPUs (AMD EPYC, Intel Xeon)."]}